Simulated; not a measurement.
{"formula": "Li3Ni4O8", "space_group": "C2/m", "property": "magnetic ordering temperature, exchange couplings and magnons", "method": {"name": "r²SCAN+U (U = 2.4 eV on Ni) fit to collinear orders' energies, with a classical Monte Carlo", "program": "The DFT code and UppASD 6.0.2", "known_error": "On oxides and fluorides with a U it was mostly too low, and came within a quarter of the measured ordering temperature for 7 of 9 in our first test but only 1 of 11 in a second, where it gave 0.1 to 2 times the measured one, and it was far too high for a ferromagnetic iodide."}, "notes": ["The couplings are from the energies of collinear orders, with the relaxed crystal held. 25 runs were made, in cells of up to 30 atoms. The k-meshes have 72 to 144 points.", "In a ferrimagnet the Curie–Weiss temperature describes only the susceptibility far above the transition, and says little about the transition itself.", "The Curie–Weiss temperature is much rougher than an ordering temperature, and can have the wrong sign where couplings compete.", "A coupling's neighbours are the number of such pairs that an atom of its first site has, on average.", "With the same couplings, quantum spins S would have mean-field and Curie–Weiss temperatures (S + 1)/S times as large as these classical ones.", "With a U the couplings and magnons may still be too strong. Classical spins order too low, which can hide that in the temperature.", "An element's sites are numbered as they come in the structure.", "The remaining notes are on the crystal's structure and ground state.", "In our tests on oxides, the gap in r²SCAN with a U missed measured ones by 0.5 eV on average, and was about as often too wide as too narrow.", "r²SCAN+U can choose the wrong magnetic order, or give one to a crystal that really has none."], "caution": "Some of these results are doubtful; see the notes after them.", "structure": {"cell": {"a": 10.103, "b": 5.538, "c": 5.751, "beta": 124.47}, "sites": [["Li", "2a", 0, 0, 0], ["Li", "4e", 0.25, 0.25, 0], ["Ni", "2c", 0, 0, 0.5], ["Ni", "2d", 0, 0.5, 0.5], ["Ni", "4f", 0.25, 0.25, 0.5], ["O", "4i", 0.2233, 0, 0.7044], ["O", "4i", 0.2475, 0, 0.2796], ["O", "8j", 0.001, 0.2469, 0.7202]], "relaxed_in": "r²SCAN+U (U = 2.4 eV on Ni)", "starting_structure": "a calculated one from the Materials Project"}, "values": {"curie_temperature_K": 24, "mean_field_temperature_K": 36, "curie_weiss_temperature_K": -2.4, "model_keeps_the_order": true, "magnon_bandwidth_meV": 28, "spin_wave_stiffness_meV_Å2": 112, "exchange_stiffness_pJ_per_m": 0.34, "mean_spins_with_what_they_induce_μB": {"Ni2": 1.0, "Ni3": 1.0}, "chief_couplings": [{"pair": "Ni3–Ni3", "distance_Å": 2.77, "neighbours": 2, "spins": "parallel", "J_meV": 1.4}, {"pair": "Ni3–Ni3", "distance_Å": 5.76, "neighbours": 2, "spins": "parallel", "J_meV": 1.13}, {"pair": "Ni3–Ni3", "distance_Å": 5.76, "neighbours": 2, "spins": "parallel", "J_meV": -0.51}, {"pair": "Ni3–Ni3", "distance_Å": 5.78, "neighbours": 2, "spins": "parallel", "J_meV": 0.6}, {"pair": "Ni2–Ni3", "distance_Å": 2.88, "neighbours": 4, "spins": "opposed", "J_meV": -2.0}, {"pair": "Ni2–Ni3", "distance_Å": 4.99, "neighbours": 4, "spins": "opposed", "J_meV": 0.14}, {"pair": "Ni2–Ni2", "distance_Å": 5.76, "neighbours": 4, "spins": "parallel", "J_meV": 0.31}, {"pair": "Ni2–Ni2", "distance_Å": 5.78, "neighbours": 4, "spins": "parallel", "J_meV": 0.34}]}, "ground_state": {"method": "r²SCAN+U", "program": "dft", "energy_above_hull_meV_per_atom": 18, "magnetic_order": "ferrimagnetic"}, "notes_on_the_results": {"notes": ["Some of its fitted couplings may be false, so none of these values can be relied on.", "They are fitted to E = −Σ J e·e over pairs of unit vectors, so a positive J favours parallel spins. There are 16 couplings, out to 5.8 Å, which take in those of longer bonds. Of the couplings, 8 are too small to tell from none, and taken as none. The fit misses the energies by 0.13 meV per spin, where those energies span 7.0 meV per spin. So large a misfit could hide weak couplings that matter, so the results are rough.", "All of one atom's couplings add up to: Ni2 +10.1, Ni3 +8.95 meV. In such a sum each counts as positive where it favours this order. In the model, parallel spins lie 5.0 meV per spin above this order, with the structure held.", "In the model this order is stable against every small turn, so no spiral, canting or other order lies lower.", "The magnons are from linear spin-wave theory without anisotropy. Their stiffness is the geometric mean of three principal values that run from 52 to 210 meV Å².", "The fit has strong couplings of opposite signs at about 5.8 Å. They may stand in for a longer bond that it lacks, in which case its ordering temperature and magnons may be far off."]}, "run_times": {"this_property": ["r²SCAN+U single point, 2 runs (15 atoms, 144 k-points, spin-polarised): 46 to 47 s each on 4 vCPUs (Intel Xeon).", "r²SCAN+U single point, 23 runs (spin-polarised): from 8 s to 2.6 min (both of those: 30 atoms, 72 k-points) on 16 vCPUs, summing to 12 min.", "UppASD, classical Heisenberg Monte Carlo temperature scan with the model's ground state and spin waves (3 spins and 20 couplings per cell, supercells of some thousands of spins): 22 s on 16 vCPUs (AMD EPYC).", "Together these used 3.3 vCPU-hours."]}}